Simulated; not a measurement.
{"formula": "InGaSeS2", "space_group": "Cmc2_1", "property": "spin–orbit splittings at the band edges", "method": {"name": "r²SCAN with spin–orbit coupling", "program": "dft", "known_error": "In our tests on 11 semiconductors with no atom heavier than tellurium, r²SCAN's split-off energies were typically 5% under the measured ones (in Carrier and Wei, arXiv:cond-mat/0403409), while its gaps are usually too narrow, and its spin splittings have had only one test against measurement (Sakano et al., arXiv:1205.3005)."}, "notes": ["The bands, and so the gap, were made self-consistent with spin–orbit coupling, with no atom moved.", "Coordinates of k are in the reciprocal axes of the conventional cell.", "The remaining notes are on the crystal's structure and ground state.", "The gap in r²SCAN+rVV10 is typically 20 to 30% too narrow, by our tests."], "structure": {"cell": {"a": 3.846, "b": 19.529, "c": 6.216}, "sites": [["In", "4a", 0, 0.1689, 0], ["Ga", "4a", 0, 0.3827, 0.0529], ["Se", "4a", 0, 0.0609, 0.7096], ["S", "4a", 0, 0.2794, 0.2396], ["S", "4a", 0, 0.3914, 0.6948]], "relaxed_in": "r²SCAN+rVV10", "starting_structure": "a calculated one, made by putting other elements into a structure from the Materials Project or the Crystallography Open Database and relaxing it with the learned potential PET-OMat"}, "values": {"r²SCAN_gap_without_the_coupling_eV": 1.95, "r²SCAN_gap_with_the_coupling_eV": 1.94, "valence_top_at": "near k = (0.31, 0.97, 0)", "conduction_bottom_at": "Γ", "valence_spin_splitting_meV": 3, "conduction_spin_splitting_meV": 0, "conduction_spin_splitting_coefficient_α_eV_Å": "under 0.05"}, "ground_state": {"method": "r²SCAN+rVV10", "program": "dft", "energy_above_hull_meV_per_atom": 0, "magnetic_order": "none"}, "notes_on_the_results": {"notes": ["Without the coupling, neither edge is a threefold level that lies clear of the other bands, so no split-off energy is given.", "Spins at the valence edge: the band's two branches lie 3.4 meV apart. The edge is a valley away from the k-points at which time reversal makes them meet, so it has no linear coefficient. Of such points the band comes nearest to the edge at Γ, 105 meV lower, near which its branches part by 2αk, with α of 0.82 eV Å along [0 1 0] and next to nothing across it.", "Spins at the conduction edge: the band's two branches lie within 1 meV of each other. Near Γ they have no splitting that is linear in k, or one with a coefficient under 0.05 eV Å. The fit gives about 0.011, which is too small to be resolved here."]}, "run_times": {"this_property": ["r²SCAN single point, 2 runs (10 atoms): 13 s (40 k-points) and 18 s (200 k-points) on 4 vCPUs (AMD EPYC).", "r²SCAN single point with band energies, 2 runs (10 atoms, 40 k-points): 18 s (bands at 28 k-points) and 23 s (bands at 63 k-points) on 4 vCPUs (AMD EPYC).", "r²SCAN+SOC single point with band energies (10 atoms, 40 k-points, with a search for the band edges over many further k-points): 37 s on 16 vCPUs (AMD EPYC).", "Together these used 15 vCPU-minutes."]}}